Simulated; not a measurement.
{"series": "Sb adatoms on faces of Pt", "what_changes": "the face", "about": "These values are gathered from the members' own records, and the series may have further members that aren't given here. A pair of members is compared in the methods that have both. The methods disagree on it if two put it in opposite orders, each by more than any stated margin, and it's otherwise too close to tell if one is within that margin. Signs are counted likewise. A percentage is null where the mean size is within the margin. Agreement between methods doesn't show that they're right.", "quantities": [{"quantity": "barrier for hopping, in the easiest direction, in eV", "methods_and_checks": ["Plane-wave PAW in the DFT code. Sites and paths were searched on a learned potential that was corrected to each member's first method, and were converged in every semilocal one, while any hybrid's values are single points. A barrier for hopping is the highest saddle on the lowest route that was found from the adatom's lowest site to a copy of it, less that site's energy. On flat faces, mostly of metals, r²SCAN+rVV10's barriers have a median error of 26% against 87 measurements, which misses our mark of 20%."], "members": [{"member": "Pt(100)", "r²SCAN+rVV10": 1.222, "PBEsol": 1.219, "RPBE": 1.091}, {"member": "Pt(111)", "note": "Its own record lists a doubt.", "r²SCAN+rVV10": 0.289, "PBEsol": 0.268, "RPBE": 0.255}], "agreement": {"margin": 0.02, "all methods": {"on_each_member's_sign": {"agree": 2, "disagree": 0}, "on_each_pair's_order": {"agree": 1, "disagree": 0}}, "PBEsol against r²SCAN+rVV10": {"on_each_member's_sign": {"agree": 2, "disagree": 0}, "on_each_pair's_order": {"agree": 1, "disagree": 0}, "mean_difference": -0.012, "mean_absolute_difference_as_percent_of_the_mean_size": 1.6, "mean_absolute_difference_in_changes_between_members_as_percent_of_their_mean_size": 1.9}, "RPBE against r²SCAN+rVV10": {"on_each_member's_sign": {"agree": 2, "disagree": 0}, "on_each_pair's_order": {"agree": 1, "disagree": 0}, "mean_difference": -0.0825, "mean_absolute_difference_as_percent_of_the_mean_size": 10.9, "mean_absolute_difference_in_changes_between_members_as_percent_of_their_mean_size": 10.4}}}, {"quantity": "adsorption energy, in eV", "methods_and_checks": ["Plane-wave PAW in the DFT code. Sites and paths were searched on a learned potential that was corrected to each member's first method, and were converged in every semilocal one, while any hybrid's values are single points. An adsorption energy is from the clean slab and the free atom, and is negative where the atom binds. Against 26 measured adsorption energies of metal atoms, nearly all on metals, r²SCAN+rVV10's median error is 26% (0.53 eV; always guessing the measured median gives 15%), and it binds too strongly in 21. That misses our mark of 10%."], "members": [{"member": "Pt(100)", "r²SCAN+rVV10": -6.004, "PBEsol": -6.15, "RPBE": -5.01}, {"member": "Pt(111)", "note": "Its own record lists a doubt.", "r²SCAN+rVV10": -5.038, "PBEsol": -5.143, "RPBE": -4.187}], "agreement": {"margin": 0.02, "all methods": {"on_each_member's_sign": {"agree": 2, "disagree": 0}, "on_each_pair's_order": {"agree": 1, "disagree": 0}}, "PBEsol against r²SCAN+rVV10": {"on_each_member's_sign": {"agree": 2, "disagree": 0}, "on_each_pair's_order": {"agree": 1, "disagree": 0}, "mean_difference": -0.126, "mean_absolute_difference_as_percent_of_the_mean_size": 2.3, "mean_absolute_difference_in_changes_between_members_as_percent_of_their_mean_size": 4.2}, "RPBE against r²SCAN+rVV10": {"on_each_member's_sign": {"agree": 2, "disagree": 0}, "on_each_pair's_order": {"agree": 1, "disagree": 0}, "mean_difference": 0.922, "mean_absolute_difference_as_percent_of_the_mean_size": 16.7, "mean_absolute_difference_in_changes_between_members_as_percent_of_their_mean_size": 14.8}}}]}